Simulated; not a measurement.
{"step": "Si–H + H in a bond of the channel → bare Si + H₂, in a cell of charge +1", "site": "a dangling bond on Si, backed by two Si and one O", "place": "0.5 Å into the Si from interface 4, the lower (001) face of Si under SiO₂", "stack": "HfO₂/SiO₂ on Si(001)", "series": ["H that takes the H off one passivated site (at H114, a dangling bond on Si, backed by two Si and one O) in a stack of HfO₂/SiO₂ on Si(001), by that H", "the step X–H + H in a bond of the channel → bare X + H₂, in a cell of charge +1 (X is the site's own atom), at the dangling bonds in a stack of HfO₂/SiO₂ on Si(001)", "X–H + H in a bond of the channel → bare X + H₂, in a cell of charge +1 (X is the site's own atom), at the dangling bond that H114 leaves in a stack of HfO₂/SiO₂ on Si(001), and in stacks of the same bonding, by the channel's share of Ge"], "model": "The clean cell has 289 atoms and is 10.9 × 10.9 Å in the plane. It repeats 16 Å of Si, 6 Å of amorphous SiO₂, 10 Å of amorphous HfO₂ and 6 Å of amorphous SiO₂, with no vacuum. The cell is a periodic stack of 16 Å of Si(001), at its own r²SCAN lattice in the plane, and 10 Å of amorphous HfO₂, of about 9.5 g/cm³, with 6 Å of amorphous SiO₂ between them on each side. The channel's two faces have 24 Si–O and 4 Si–H bonds, and 2 Si–Si between their own atoms. The film has just enough oxygen to close every shell. The learned potentials NEP89 and PET-MAD melted the film and cooled it over about 160 ps, with restraints that kept the faces' chosen bonds, the layers and a small dipole, and kept it from crystallising. It was chosen from several such quenches for a clean gap and a weak field in the channel, in r²SCAN. r²SCAN made and undid 24 defects in it, to let it settle, and relaxed its atoms and its period. A real interface has many local structures, and this is only one model.", "method": "Plane-wave PAW DFT in our DFT code, with waves that fade out about a cutoff of 510 eV and end at 561, the one k-point (¼, ¼, ¼) and 0.01 eV of Gaussian smearing. A model of springs sketched routes for this step, with its possible partners and the sides from which they meet. A learned potential followed those, and proposed 3 routes. The meta-GGA r²SCAN took a single point at each one's top, and relaxed the ends of each, with all atoms free in a fixed lattice. It ran a climbing-image nudged elastic band of five inner images on 2 of them, and the one with about the lowest top is given, with a preference for the named bonds and for low ends. The screened hybrid HSE06 then relaxed that route's ends and band again. The values in the double range-separated hybrid HISS are single points on HSE06's structures. A charge's periodic images are removed by this study's own solution of Komsa and Pasquarello's model for layered dielectrics. A band edge is the bulk's in the same functional, lined up by the potential in its layer. Every functional's start, top and end were solved with a search for lower electronic states. This is one step at one site of one model, and another mechanism can be lower. The energies have no vibrations, tunnelling or temperature.", "known_errors": "Against 10 measured activation energies of H₂'s reaction with dangling bonds and of the H's loss, with zero-point terms, HSE06 was 0.35 eV off on average (16% of their size). That missed our marks, but beat predicting no change between like cases. The others' mean misses were: HISS 0.36 eV (17%), r²SCAN 0.39 eV (18%). At the Si and Ge of a channel, its barriers counted from H₂ in the gas were on average 0.33 eV too low (21%), and its energies to free an H atom 0.48 eV too high (18%). Some of the measured barriers count from H₂ dissolved in the oxide, which could move that first error by 0.1 eV (6%) either way. Those are all in Si, SiGe, SiC or SiO₂, and no other material's, passivant's or step's energy was checked. This stack's HSE06 barrier for holes from Si into amorphous SiO₂, as a mean over its interfaces, is 0.61 eV (14%) under the median of 4 laboratories' measurements. This stack's HSE06 barrier for holes from amorphous HfO₂ into amorphous SiO₂, as a mean over its interfaces, is 0.54 eV (53%) under the median of 2 laboratories' measurements. This stack's HSE06 barrier for electrons from the valence edge of Si into amorphous SiO₂, as a mean over its interfaces, is 0.63 eV (15%) under the median of 2 laboratories' measurements. In 162 cases drawn at random, a wider search from another seed found a top over 0.1 eV lower in r²SCAN for 11, by up to 1.05 eV (65% of its barrier). In 124 cases, VASP's r²SCAN barrier on the same structures differed by 0.01 eV on average (0.9%). A site alone was relaxed once from the clean stack's structure, with no search for lower forms. ", "conventions": "The reaction energy is the end's less the start's. Each is this route's own local minimum, with the reactants or the products side by side, and their lowest form can lie well under it. Atoms keep their numbers in the clean stack, but for added ones and the site's own H, which follow those, and z runs across the layers. Each near atom is given in one periodic image, so a bond may cross the cell's edge. An IAO charge is an atom's charge in our DFT code's intrinsic atomic orbitals. This thin cell's gap is wider than the bulk's, so it can hold a carrier on atoms that it would leave in a thick layer.", "bonds_in_HSE06": {"broken": ["Si4–H290", "Si4–H291", "Si10–H291"], "formed": ["Si4–Si10", "H290–H291"]}, "barrier_eV": {"HSE06": 1.23, "HISS": 1.4, "r²SCAN": 1.19}, "reverse_barrier_eV": {"HSE06": 0.85, "HISS": 0.93, "r²SCAN": 0.87}, "reaction_energy_eV": {"HSE06": 0.38, "HISS": 0.47, "r²SCAN": 0.33}, "eV over the neutral dangling bond alone, H₂ in the gas and a hole at the valence edge of Si": {"start": {"HSE06": -0.73, "HISS": -0.97, "r²SCAN": -0.47}, "top": {"HSE06": 0.5, "HISS": 0.43, "r²SCAN": 0.72}, "end": {"HSE06": -0.35, "HISS": -0.5, "r²SCAN": -0.15}}, "agreement_of_the_functionals": {"spread_of_the_barrier": "0.21 eV, or 17% of HSE06's barrier", "all_give_the_reaction_energy_one_sign": true}, "paths": {"HSE06": {"distance_along_it_angstrom": [0.0, 1.19, 2.39, 3.37, 4.4, 5.66, 6.87], "uncorrected_energy_eV": [0.0, 1.22, 0.48, 0.44, 0.44, 0.44, 0.4], "lengths_angstrom": {"Si1–H291": [3.15, 3.1, 3.85, 4.49, 5.26, 5.53, 5.75], "Si4–Si10": [2.99, 2.4, 2.28, 2.28, 2.28, 2.28, 2.28], "Si4–H290": [1.48, 1.61, 2.23, 2.47, 2.83, 3.48, 4.13], "Si4–H291": [1.62, 1.6, 2.17, 2.5, 3.08, 3.93, 4.7], "Si10–H291": [1.63, 2.05, 3.14, 3.73, 4.54, 5.2, 5.77], "H290–H291": [2.26, 1.12, 0.76, 0.75, 0.75, 0.75, 0.75]}}, "r²SCAN": {"distance_along_it_angstrom": [0.0, 1.22, 2.28, 3.39, 4.54, 5.63, 6.99], "uncorrected_energy_eV": [0.0, 1.19, 0.53, 0.45, 0.43, 0.41, 0.35], "lengths_angstrom": {"Si1–H291": [3.16, 3.13, 3.77, 4.5, 5.41, 5.57, 5.79], "Si4–Si10": [3.01, 2.39, 2.28, 2.28, 2.28, 2.28, 2.28], "Si4–H290": [1.48, 1.61, 2.2, 2.56, 2.93, 3.42, 4.14], "Si4–H291": [1.62, 1.6, 2.15, 2.56, 3.17, 3.85, 4.73], "Si10–H291": [1.63, 2.08, 3.06, 3.76, 4.67, 5.18, 5.8], "H290–H291": [2.28, 1.11, 0.76, 0.75, 0.75, 0.75, 0.75]}}}, "hydrogen's_vibrations_in_r²SCAN": {"moving_atoms_with_all_others_held": ["H290", "H291"], "harmonic_modes_per_cm": {"start": [473, 622, 736, 1033, 1801, 2181], "top": ["1144i", 454, 641, 948, 1743, 1762], "end": [215, 249, 305, 380, 745, 4271]}, "zero_point_energy_to_add_eV": {"barrier": {"H": -0.08, "D": -0.057}, "reverse_barrier": {"H": -0.038, "D": -0.027}, "reaction_energy": {"H": -0.042, "D": -0.03}}}, "rates": {"about": "Estimates as (kT/h) exp(−barrier/kT), with any zero-point term above, and with no entropy or tunnelling. They are for atoms that already lie as at that end, so the supply of a reactant isn't in them. A barrier under 0.15 eV has none, nor has a path with no top between its ends, or an end that is held or that lies over a dip. The isotope ratio is from the harmonic partition functions of the modes above. An error of 0.1 eV is a factor of 18 at 125 °C, and of 6 at 400 °C.", "forward at 125 °C": {"log10_per_second": {"HSE06": -1.6, "HISS": -3.8, "r²SCAN": -1.1}, "spread_in_decades": 2.7, "rate_over_that_with_D_for_every_moving_H": 2.1}, "forward at 400 °C": {"log10_per_second": {"HSE06": 4.5, "HISS": 3.3, "r²SCAN": 4.8}, "spread_in_decades": 1.5, "rate_over_that_with_D_for_every_moving_H": 1.7}, "reverse at 125 °C": {"log10_per_second": {"HSE06": 2.6, "HISS": 1.6, "r²SCAN": 2.4}, "spread_in_decades": 1.0, "rate_over_that_with_D_for_every_moving_H": 2.5}, "reverse at 400 °C": {"log10_per_second": {"HSE06": 7.1, "HISS": 6.5, "r²SCAN": 6.9}, "spread_in_decades": 0.6, "rate_over_that_with_D_for_every_moving_H": 2.2}}, "electrons_in_HSE06": {"gap of Si, eV": 1.13, "start": {"iao_charges": {"H290": -0.08, "H291": -0.14, "Si4": 0.93, "Si1": 1.08, "Si10": 0.15}, "localised orbitals over the valence edge of Si": [{"eV": 1.03, "spin": "both", "filling": 0.0, "largest_shares": {"Si10": 0.15, "Si4": 0.07, "H291": 0.07, "Si1": 0.03}}]}, "top": {"iao_charges": {"H290": -0.01, "H291": 0.13, "Si4": 0.78, "Si1": 1.08, "Si10": -0.12}, "localised orbitals over the valence edge of Si": [{"eV": 1.09, "spin": "both", "filling": 0.0, "largest_shares": {"Si15": 0.08, "Si4": 0.07, "H291": 0.07, "Si10": 0.04}}]}, "end": {"iao_charges": {"H290": 0.02, "H291": 0.03, "Si4": 0.84, "Si1": 1.1, "Si10": -0.12}, "localised orbitals over the valence edge of Si": [{"eV": 0.65, "spin": "both", "filling": 0.0, "largest_shares": {"Si4": 0.4}}]}}, "ends_in_HSE06": {"start": [{"atom": "H290", "bonds_angstrom": {"Si4": 1.48}}, {"atom": "H291", "bonds_angstrom": {"Si4": 1.615, "Si10": 1.627}, "bond_angles_degrees": [134.3]}, {"atom": "Si4", "bonds_angstrom": {"H290": 1.48, "O110": 1.597, "H291": 1.615, "Si15": 2.309}, "bond_angles_degrees": [93.8, 102.0, 110.4, 112.6, 112.6, 121.8]}, {"atom": "Si1", "bonds_angstrom": {"O109": 1.62, "O111": 1.642, "Si9": 2.303, "Si10": 2.394}, "bond_angles_degrees": [94.5, 103.3, 107.2, 108.1, 111.7, 131.2]}, {"atom": "Si10", "bonds_angstrom": {"H291": 1.627, "Si19": 2.355, "Si18": 2.377, "Si1": 2.394}, "bond_angles_degrees": [92.0, 101.3, 105.9, 114.5, 117.3, 121.3]}], "end": [{"atom": "H290", "bonds_angstrom": {"H291": 0.753}}, {"atom": "H291", "bonds_angstrom": {"H290": 0.753}}, {"atom": "Si4", "bonds_angstrom": {"O110": 1.596, "Si10": 2.275, "Si15": 2.298}, "bond_angles_degrees": [110.4, 112.1, 130.6]}, {"atom": "Si1", "bonds_angstrom": {"O109": 1.62, "O111": 1.64, "Si9": 2.303, "Si10": 2.401}, "bond_angles_degrees": [93.0, 105.6, 107.3, 108.5, 110.7, 130.4]}, {"atom": "Si10", "bonds_angstrom": {"Si4": 2.275, "Si18": 2.381, "Si1": 2.401, "Si19": 2.401}, "bond_angles_degrees": [86.4, 105.4, 106.0, 111.4, 118.5, 127.7]}]}, "near_atoms_in_HSE06_angstrom": {"start": {"H291": [-0.1, -0.14, 0.71], "H290": [0.9, -1.08, -1.08], "Si4": [0.37, -1.6, 0.2], "Si10": [-1.25, 0.39, 1.73], "O110": [-1.02, -2.36, 0.03], "O109": [-1.09, 2.91, 0.13], "Si1": [-2.4, 1.99, 0.37], "Si18": [0.34, 1.63, 3.0], "O152": [1.17, 2.14, -2.44], "O115": [3.09, 1.34, -0.91], "Si15": [1.74, -2.59, 1.77], "O111": [-3.18, 1.83, -1.06], "Si19": [-2.43, -1.23, 2.97], "Si2": [0.08, 4.05, 0.24], "Si185": [2.78, 1.81, -2.42], "Si3": [-1.99, -3.66, 0.36], "O194": [-1.55, 3.1, -2.61], "O155": [-1.59, -2.67, -3.15], "Si243": [-3.08, 2.52, -2.53], "O199": [3.23, 0.64, -3.42], "Si7": [3.29, -3.76, 0.46], "Si9": [-3.87, 2.98, 1.84], "Si26": [-1.04, 2.96, 4.38], "O267": [-0.79, 1.7, -5.07], "O187": [-1.82, -0.47, -5.27], "Hf266": [-0.97, -2.36, -5.04], "Si25": [-3.68, 0.14, 4.45], "Si17": [-2.4, 4.37, 3.05], "O192": [1.48, -2.72, -5.21], "O134": [2.42, -0.35, -5.65], "H116": [-5.16, 4.2, -0.74], "Si166": [2.68, -1.9, -6.04]}, "top, those over 0.1 Å from the start": {"H291": [0.0, 0.0, 0.0], "H290": [0.76, -0.6, -0.56], "Si4": [0.12, -1.45, 0.65], "Si10": [-1.16, 0.31, 1.66], "O110": [-0.95, -2.42, -0.03]}, "end, those over 0.1 Å from the start": {"H291": [0.63, -0.71, -3.71], "H290": [0.12, -0.96, -3.21], "Si4": [-0.02, -1.43, 0.89], "Si10": [-1.19, 0.36, 1.66], "O110": [-0.94, -2.43, 0.05]}}, "other_routes_in_r²SCAN": ["Its top lies 0.01 eV over the given one's."], "run_times": ["r²SCAN relaxation in our DFT code (289 atoms): 156 s on 16 vCPUs (AMD EPYC).", "r²SCAN single point with a search for lower states in our DFT code, 5 runs (288 to 290 atoms): 184 to 270 s each on 32 vCPUs (AMD EPYC, Intel Xeon).", "sketches of the reaction's routes from a model of springs: 6 s on 2 vCPUs (AMD EPYC).", "searches for saddles and their ends with a learned potential, and not DFT (290 atoms): 28 s on one shared H100.", "r²SCAN single point in our DFT code, 3 runs (290 atoms): 96 to 101 s each on 16 vCPUs (AMD EPYC, Intel Xeon).", "r²SCAN relaxation of a reaction's end in our DFT code, 7 runs (288 to 290 atoms): 141 to 495 s each on 16 vCPUs (AMD EPYC, Intel Xeon).", "r²SCAN elastic band in our DFT code, 2 runs (290 atoms): 910 to 924 s each on 32 vCPUs (AMD EPYC).", "HSE06 relaxation in our DFT code (289 atoms): 481 s on 32 vCPUs (AMD EPYC).", "HSE06 single point with a search for lower states in our DFT code (289 atoms): 74 s on one H100.", "HSE06 relaxation of a reaction's end in our DFT code, 3 runs (288 to 290 atoms): 18 to 36 s each on one H200.", "HSE06 elastic band in our DFT code (290 atoms): 166 s on one H200.", "HSE06 single point with a search for lower states in our DFT code, 4 runs (288 to 290 atoms): 56 to 71 s each on one H200.", "HISS single point with a search for lower states in our DFT code, 5 runs (288 to 290 atoms): 74 to 100 s each on one H200.", "r²SCAN displacements of hydrogen in our DFT code, 3 runs (290 atoms): 499 to 607 s each on 16 vCPUs (AMD EPYC)."]}